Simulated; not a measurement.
{"material": "an amorphous solid of 61.0% B₂O₃, 30.0% BaO, 9.0% Al₂O₃ by moles", "nominal_atomic_percent": {"Al": 4.39, "B": 29.76, "Ba": 7.32, "O": 58.54}, "how_its_cells_were_made": "The learned potential PET-MAD-S 1.6 cooled 6 melts of about 100 atoms (starting temperature 2700 to 3000 K) at 73 to 82 K/ps, with its pressure corrected to DFT's, to 45% of their starting temperature, and then to 300 K in a few ps. VASP, in r²SCAN+rVV10 without spin, then relaxed each glass's atoms and volume at 0 K. Springs kept the hot anions from pairing. So fast a quench leaves more disorder than a real glass has, and the composition may really crystallise or unmix.", "caution": "Some of these results are doubtful; see the notes after them.", "cell": "Number 2 of 6. One cell's values scatter about the glass's.", "atoms_in_the_cell": {"Al": 5, "B": 29, "Ba": 7, "O": 58}, "structure": {"method": "A learned potential's quench, last relaxed in r²SCAN+rVV10 by our DFT code.", "cubic_cell_side_angstrom": 10.98, "positions_angstrom": {"Al": [[5.63, 10.45, 7.66], [3.94, 1.98, 1.16], [0.14, 1.37, 4.02], [3.17, 4.88, 1.53], [6.3, 9.41, 4.67]], "B": [[2.86, 4.87, 8.1], [8.85, 9.82, 5.33], [0.24, 10.26, 1.89], [10.53, 9.24, 0.4], [0.2, 8.71, 5.55], [7.39, 4.56, 1.14], [9.79, 4.83, 0.89], [1.83, 10.67, 5.49], [5.66, 5.03, 2.93], [4.97, 0.19, 2.93], [0.82, 6.31, 1.08], [5.83, 3.41, 10.51], [7.19, 6.47, 10.37], [8.04, 2.27, 10.76], [0.33, 6.45, 4.53], [8.39, 7.16, 8.38], [5.54, 6.81, 4.45], [0.29, 7.48, 10.01], [4.35, 5.24, 9.89], [1.79, 2.64, 8.28], [1.36, 5.27, 6.08], [6.81, 3.78, 5.99], [10.89, 6.99, 7.48], [7.95, 1.21, 8.31], [2.75, 10.65, 1.9], [9.01, 1.11, 6.04], [3.17, 0.8, 7.33], [0.27, 4.09, 4.22], [6.29, 8.21, 8.99]], "Ba": [[0.45, 2.03, 0.39], [2.98, 7.85, 3.35], [7.72, 1.9, 3.13], [9.72, 4.08, 8.24], [3.51, 3.13, 4.82], [3.25, 7.96, 7.15], [8.63, 7.15, 2.93]], "O": [[3.89, 10.31, 2.69], [0.18, 3.04, 3.37], [8.02, 8.91, 4.76], [6.34, 5.75, 3.87], [4.6, 6.64, 5.35], [10.13, 4.14, 10.8], [1.47, 9.4, 5.08], [2.3, 3.86, 8.8], [7.4, 8.1, 8.16], [5.3, 9.06, 8.72], [1.62, 6.27, 5.0], [6.14, 3.04, 5.19], [8.82, 1.62, 7.29], [6.22, 7.4, 10.12], [1.65, 9.91, 2.2], [5.46, 4.44, 9.71], [1.64, 0.83, 4.77], [7.07, 0.24, 8.22], [6.11, 10.73, 3.49], [9.83, 1.71, 5.16], [4.3, 5.14, 2.87], [0.14, 10.46, 0.36], [5.42, 9.75, 6.08], [6.35, 4.18, 2.09], [10.72, 0.35, 2.66], [9.42, 7.04, 7.55], [10.37, 8.98, 1.76], [3.86, 5.53, 0.11], [4.86, 1.52, 2.61], [1.78, 5.87, 1.94], [2.56, 10.71, 6.67], [3.77, 5.71, 8.71], [10.47, 5.97, 1.3], [7.52, 4.45, 6.77], [8.22, 0.06, 5.6], [4.34, 0.62, 7.92], [0.5, 8.1, 6.8], [8.11, 2.04, 9.41], [1.17, 7.13, 0.06], [7.21, 3.49, 10.97], [10.16, 9.73, 5.6], [8.23, 6.28, 9.48], [10.77, 7.68, 4.49], [0.52, 6.9, 8.83], [0.23, 5.68, 6.83], [0.67, 2.15, 8.75], [7.13, 5.87, 0.61], [10.63, 5.34, 4.02], [5.74, 8.0, 3.77], [2.86, 0.61, 0.94], [8.69, 4.5, 1.72], [2.61, 5.12, 6.79], [5.08, 2.39, 10.89], [10.3, 8.41, 10.3], [8.59, 1.64, 0.76], [2.6, 2.07, 7.28], [2.8, 3.21, 1.53], [1.05, 3.99, 5.36]]}}, "density": {"method": "The volume that VASP's r²SCAN+rVV10 gave after the learned potential's quench.", "known_error": "It was 4% from the measured density (root mean square) in 45 oxide glasses and dense films.", "g_per_cm3": 2.93}, "thermal_conductivity": {"method": "Calculated by the harmonic theory of Allen and Feldman, in r²SCAN+rVV10 without spin, by our plane-wave PAW DFT code. That relaxed the cell's atoms again at its volume, to 0.003 eV/Å, and found its force constants by perturbation theory, at 500 eV and Γ. They were interpolated to 4×4×4 wavevectors, with the long-ranged forces of the Born charges. A mode's diffusivity sums its couplings to the others by the heat flux, and we gave that sum's delta function a Gaussian's standard deviation of 1.8 meV, which is four spacings of the lower half of the modes. The modes have Bose–Einstein statistics, and the structure is frozen at every temperature. Anharmonicity, the long free paths of sound waves, any electrons' heat and a film's interfaces are left out.", "known_error": "It usually reads low, and it failed its check on films. For about 55 bulk oxide glasses at room temperature, it gave a median 0.8 of the measured value, and 0.65 to 1.1 for eight in ten. About a quarter of those were measured as diffusivities, which we multiplied by our own heat capacities. For 19 oxide and nitride films the median was 0.8 too, but that range was 0.5 to 1.6, and it predicted the changes between one laboratory's films no better than assuming none. In–Zn and In–Ga–Zn oxides read 0.45 to 0.75, and no oxide of Hf or Zr could be checked. Other temperatures are nearly unchecked, and the cold values can be much lower still, as Si₃N₄'s was at 100 K.", "at_300_k_w_per_m_k": 0.511, "along_x_y_and_z_at_300_k_w_per_m_k": [0.483, 0.584, 0.466], "by_temperature_w_per_m_k": {"100 K": 0.281, "150 K": 0.361, "200 K": 0.422, "250 K": 0.471, "300 K": 0.511, "400 K": 0.572, "500 K": 0.615, "600 K": 0.645}}, "dielectric_response": {"method": "Perturbation theory in r²SCAN+rVV10 by our DFT code, on a shifted 2×2×2 mesh, with the ions' part from the harmonic modes at Γ. One soft mode can dominate that part in a cell.", "known_error": "These weren't themselves checked against measurements. In 356 oxide cells both constants were a median 2% above those of a method in VASP, whose static constant erred by about 25% against measured oxides. That one was 1.6 to 1.8 times too high for five of nine films with much La or Zr, and only 0.4 to 0.6 of the four highest measured constants, those of Nb₂O₅, SrTa₂O₆, LaLuO₃ and a bismuth borate.", "electronic_dielectric_constant": 2.43, "static_dielectric_constant": 6.08, "mean_born_charges_e": {"Al": 2.65, "B": 2.17, "Ba": 2.63, "O": -1.63}}, "notes_on_the_results": {"caution": ["In this cell, as last relaxed in r²SCAN+rVV10 by our DFT code, boron has only two neighbours within 2 Å at 1 of 29 sites. The learned potential's fast quench often leaves such atoms, which a real glass needn't have. In r²SCAN+rVV10, cells with them typically have a harmonic mode at 1,800 to 2,100 cm⁻¹, which cells without them lack."]}, "run_times": ["r²SCAN+rVV10 relaxation, perturbation theory with a field and Allen–Feldman sums in our DFT code (99 atoms): 417 s on 16 vCPUs (AMD EPYC)."]}